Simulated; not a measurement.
{"formula": "ZnICl", "space_group": "Cmmm", "property": "electric field gradients and quadrupole couplings", "method": {"name": "r²SCAN+rVV10", "program": "dft", "known_error": "In our tests on 74 crystals, 83 quadrupole couplings of various elements lay typically 10% from the measured ones, and within 25% four times in five, though small ones can be far off."}, "notes": ["The gradients are for atoms at rest. Vzz is the tensor's principal value of largest size. A coupling is the size of eQVzz/h, for the isotope's tabulated quadrupole moment Q (Stone, IAEA, INDC(NDS)-0833, 2021).", "Spin–orbit coupling is left out, which can move the gradients at and beside I. In our tests it moved some heavy elements' by next to nothing, and Bi's in Bi₂Se₃ by over half.", "The remaining notes are on the crystal's structure and ground state.", "The gap of a halide in r²SCAN+rVV10 is typically 25 to 35% too narrow, by our tests.", "With spin–orbit coupling a gap in r²SCAN+rVV10 is usually too narrow, so it needn't be nearer the real one than the gap without."], "structure": {"cell": {"a": 8.646, "b": 10.657, "c": 4.073}, "sites": [["Zn", "4i", 0, 0.1466, 0], ["I", "4j", 0, 0.2961, 0.5], ["Cl", "4g", 0.196, 0, 0]], "relaxed_in": "r²SCAN+rVV10", "starting_structure": "a calculated one from the Alexandria database"}, "values": {"sites": {"Zn": {"Vzz_1e21_V_per_m2": -1.67, "asymmetry": 0.64, "isotope": "67Zn", "quadrupole_coupling_size_MHz": 4.93, "highest_NQR_line_MHz": 1.39}, "I": {"Vzz_1e21_V_per_m2": -41.0, "asymmetry": 0.6, "isotope": "127I", "quadrupole_coupling_size_MHz": 681, "highest_NQR_line_MHz": 193}, "Cl": {"Vzz_1e21_V_per_m2": -11.3, "asymmetry": 0.29, "Vzz_axis": "along c", "isotope": "35Cl", "quadrupole_coupling_size_MHz": 22.2, "highest_NQR_line_MHz": 11.3}}}, "ground_state": {"method": "r²SCAN+rVV10", "program": "dft", "energy_above_hull_meV_per_atom": 20, "magnetic_order": "none"}, "notes_on_the_results": {"notes": ["By Löwdin's projections, Cl's p orbital along the axis of Vzz holds 1.98 electrons, and the two across it 1.83 each on average. These counts move charge from anions to cations, so they compare only between sites with like neighbours, and to about 0.03 electron. In our tests an imbalance of under 0.2 electron followed the gradient poorly."]}, "run_times": {"this_property": ["r²SCAN+rVV10 single point with electric field gradients (6 atoms, 240 k-points): 10 s on 4 vCPUs (AMD EPYC).", "r²SCAN+rVV10 single point (6 atoms, 240 k-points): 13 s on 4 vCPUs (AMD EPYC).", "Together these used 92 vCPU-seconds."]}}